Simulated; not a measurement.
{"formula": "RbW3Cl9", "space_group": "P-3", "property": "a calculation that gave no result", "of": {"calculation": "magnetocrystalline anisotropy", "settings": {"functional": "r2SCAN", "self-consistent": false}}, "method": {"name": "magnetocrystalline anisotropy, for the crystal as relaxed in r²SCAN+U (U = 3 eV on W)", "program": "dft"}, "notes": ["The remaining notes are on the crystal's structure and ground state.", "The gap in r²SCAN+U may be too narrow, but a U on Mo or W can also open a gap in a crystal that is really a metal.", "The magnetic orders were compared without spin–orbit coupling, which is strong on W, and can change which is lowest.", "r²SCAN+U can choose the wrong magnetic order, or give one to a crystal that really has none."], "caution": "The crystal's structure or ground state is in some doubt; see the notes after the results.", "structure": {"cell": {"a": 9.477, "c": 8.735}, "sites": [["Rb", "2d", "1/3", "2/3", 0.0684], ["W", "6g", 0.0237, 0.2021, 0.6465], ["Cl", "6g", 0.0257, 0.2209, 0.1788], ["Cl", "6g", 0.0458, 0.4206, 0.807], ["Cl", "6g", 0.1685, 0.7524, 0.5004]], "relaxed_in": "r²SCAN+U (U = 3 eV on W)", "starting_structure": "a measured one from the Crystallography Open Database"}, "ground_state": {"method": "r²SCAN+U", "program": "dft", "energy_above_hull_meV_per_atom": 142, "magnetic_order": "ferrimagnetic"}, "notes_on_the_results": {"notes": ["The anisotropy is not settled, since second variation couldn't be solved, and self-consistent runs alone aren't made for an order of so low a symmetry. The finest k-mesh has 27 points, with a smearing of 0.05 eV.", "The remaining notes are on the crystal's structure and ground state.", "Its volume ends 8% larger than in the measured structure from which it began, which is beyond the usual error.", "The lowest calculated mixture of competing phases rests on the fitted energy of W, with which that metal's compounds are usually off by 0.1 eV for each of its atoms, and seldom by over 0.3. Alloys and other metal-rich compounds of W are left out in r²SCAN+U, and one of them might lower the mixture.", "Its opposed W moments are equal, as in an antiferromagnet, and it counts as ferrimagnetic only because the cell that was calculated lacks the symmetry that relates their sites in the structure that is given.", "In its magnetic order, a distortion shifts atoms by up to 0.10 Å, which is averaged out in the structure that is given.", "A U works against bonds between atoms of Mo or W, and favours moments in their place: in our tests with r²SCAN, it removed the pairs of MoO₂'s measured structure, and took the real La₂Mo₂O₇ from 9 to 67 meV per atom above the hull. Here such atoms have moments and lie near enough to bond, so those moments, the structure and any gap may be false, and the crystal may seem more stable than it is."]}, "run_times": {"this_calculation": ["r²SCAN single point with force-theorem magnetic anisotropy, stopped by an error (26 atoms, 3×3×3 k-mesh, spin-polarised): 4.5 min on 16 vCPUs (AMD EPYC).", "r²SCAN single point (26 atoms, 3×3×3 k-mesh, spin-polarised): 72 s on 16 vCPUs (AMD EPYC).", "pymatgen, Ewald sums of magnetic dipoles: 2 s on 4 vCPUs (Intel Xeon).", "Together these used 91 vCPU-minutes."]}}